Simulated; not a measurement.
{"material": "amorphous SiO₂/largely crystalline HfO₂ with an oxide layer of 50% Nb and 50% Tl", "family": "dipole layers between amorphous silica and largely crystalline hafnia", "design": {"dopant": "Nb", "codopant": "Tl", "share": 50}, "added_cations_1e14_per_cm2": {"Nb": 3.63, "Tl": 3.63}, "method": "Learned potentials made this structure. NEP89 quenched the two films, and PET-MAD relaxed them, and then, with every mass set to 25 u, melted the middle of the stack at 5000 K, held it at 3200 K for 4.5 ps, cooled it to 1400 K in 9 ps and then to 100 K, and relaxed it. r²SCAN at 500 eV (PAW, Γ point, dipole correction) then relaxed it for up to 12 steps, towards 0.12 eV/Å. Atoms tagged 0 stayed where the potentials put them, and those tagged 2 moved as one body. The undoped stacks' and crystalline oxides' values were calculated beforehand in the DFT code, with the same PAW files. A threshold shift is the vacuum step of a blank, which is the same stack with a layer of HfO₂, less this stack's.", "check_against_measurements": "This method missed its check: for six elements, differences between mean shifts were 0.32 V off, where 0.25 was allowed and predicting no change gives 0.44. That supports a large change's direction, and not its size. The other quantities are unchecked. No measured shift was compared for Nb. No measured shift was compared for Tl.", "limits": "There is no silicon channel, gate metal or fixed charge, and the layer was put at the interface by hand. The potentials have no explicit long-range electrostatics. PET-MAD's energies favour large dipoles more than r²SCAN's do, so it probably exaggerates differences between layers. The slab's free faces can set its gap. The melt's height is fixed by an assumed volume for each oxide, which the added thickness mostly repeats.", "note": "This is one small glass. Its step scatters from glass to glass by 0.6 to 1.2 V, depending on the layer, so only the mean of many is a prediction. A state's shares are as the DFT code divides it among the atoms, and another division would give other shares.", "zero_of_the_shifts": "The blank only adds HfO₂ to HfO₂, which should shift nothing, yet its vacuum step lies 0.26 ± 0.05 V from that of the stack with no layer, for an unknown cause. So the zero of these shifts is unsure by about that much, and those from the blank were mostly more negative than the measured ones.", "threshold_shift_of_all_cells_V": {"mean": -0.577, "standard_error": 0.077, "cells": 125, "mean_from_the_stack_with_no_layer": -0.313}, "r2SCAN": {"vacuum_step_hafnia_less_silica_eV": -2.074, "slab_gap_eV": 3.653, "highest_filled_state_shares": {"O": 0.94, "Si": 0.0, "Hf": 0.05, "Tl": 0.01, "Nb": 0.0}, "lowest_empty_state_shares": {"O": 0.35, "Si": 0.0, "Hf": 0.08, "Tl": 0.02, "Nb": 0.55}, "threshold_shift_V": 0.481, "largest_force_left_eV_per_angstrom": 0.078, "dopants": {"Nb": {"effective_coordination_number": 4.27, "oxygen_bond_angstrom": 1.893, "share_of_its_oxygens_on_Si": 0.12, "share_of_its_oxygens_on_Hf": 0.62}, "Tl": {"effective_coordination_number": 5.34, "oxygen_bond_angstrom": 2.826, "share_of_its_oxygens_on_Si": 0.43, "share_of_its_oxygens_on_Hf": 0.38}}, "Si_O_Si_bridges": 48, "oxygens_on_one_Si": 2, "O_O_bonds": 0}, "structure_from_the_learned_potentials": {"cell_angstrom": [10.5, 10.5, 29.0], "elements": "O O O Si O Si O Si O O O Si Si O Si O Si O O Si O O O Si Si O O O Si Si O Si O Si O Si O Si O Si O O Si O Si O O O O Si O O O O O O O O O O Si O Si O Si O O O O O Si O O O O O Hf O Hf Hf Hf Hf O O O O Hf O O Hf O O Hf O O Hf O O Hf O O O Hf O O O O Hf O Hf Hf O O O Hf O Hf O Hf O Hf O O Hf O O O O O O O O O O Hf Hf O Hf O Hf O O Hf O Tl O O Nb Nb O O O Tl O O O Tl Nb O O Nb Tl O O", "tags": "00010110010111000001011011011100011010101001101101001010110000110101000111112111221121212222221222112111212122122211121211122221211211212212211211111111111111111111", "positions_angstrom": [[5.747, 2.725, 7.422], [1.735, 3.892, 5.453], [0.318, 4.396, 7.6], [6.251, 3.06, 8.951], [6.294, 5.914, 7.282], [4.906, 3.768, 11.699], [1.528, 3.915, 9.763], [0.259, 4.372, 5.972], [9.318, 0.576, 5.192], [5.834, 5.175, 11.822], [5.131, 6.697, 5.186], [9.922, 9.093, 11.248], [0.706, 5.068, 8.987], [9.27, 3.251, 11.228], [8.843, 1.992, 5.852], [10.344, 5.91, 5.569], [7.461, 5.685, 8.384], [9.013, 8.357, 5.832], [1.593, 8.544, 7.556], [6.754, 9.003, 10.836], [6.5, 4.325, 5.231], [5.766, 8.895, 9.526], [10.379, 0.03, 11.865], [5.953, 2.95, 5.833], [1.618, 8.03, 9.095], [6.556, 7.711, 11.843], [3.918, 0.04, 8.418], [9.877, 5.444, 9.854], [9.675, 4.788, 11.316], [4.318, 8.965, 8.773], [9.634, 3.344, 5.362], [9.035, 6.769, 6.034], [1.346, 0.962, 8.224], [1.657, 3.629, 11.351], [5.824, 2.415, 12.091], [6.416, 5.857, 5.653], [0.443, 8.596, 10.064], [2.049, 9.017, 6.073], [6.824, 1.724, 9.709], [10.226, 0.905, 8.255], [7.127, 6.429, 9.763], [4.352, 7.884, 7.525], [3.193, 3.701, 6.181], [1.573, 6.424, 8.94], [6.963, 6.205, 11.351], [0.735, 9.336, 5.216], [3.072, 8.464, 9.723], [3.232, 3.585, 11.662], [9.304, 1.963, 7.421], [6.814, 1.383, 11.3], [8.743, 6.346, 7.606], [9.842, 10.011, 7.528], [0.665, 4.787, 12.059], [4.4, 3.028, 5.268], [8.388, 9.073, 10.638], [3.531, 5.275, 6.662], [5.138, 3.661, 9.973], [0.946, 2.189, 11.725], [7.236, 1.981, 5.517], [2.794, 10.474, 6.181], [9.833, 9.723, 5.928], [7.792, 6.409, 5.078], [9.826, 1.613, 11.316], [8.284, 1.274, 11.975], [3.943, 6.858, 6.289], [9.776, 1.147, 9.755], [7.516, 4.09, 8.701], [8.422, 5.663, 11.963], [2.828, 7.73, 5.475], [3.059, 2.506, 7.304], [2.815, 0.906, 7.533], [6.228, 10.365, 11.557], [0.551, 9.956, 17.367], [6.357, 5.677, 19.347], [2.448, 6.025, 18.774], [5.384, 4.071, 17.307], [0.482, 5.587, 23.491], [7.551, 9.516, 19.281], [6.202, 5.96, 17.29], [0.41, 9.273, 19.218], [2.233, 8.252, 22.387], [7.481, 5.588, 23.491], [5.884, 0.04, 16.808], [1.904, 8.046, 20.266], [7.482, 6.84, 21.908], [1.061, 7.312, 15.424], [9.231, 8.251, 22.39], [7.268, 7.607, 17.771], [7.479, 4.116, 22.104], [5.728, 3.0, 22.394], [0.48, 9.366, 22.104], [9.23, 4.44, 23.919], [7.482, 0.335, 23.497], [7.479, 1.589, 21.916], [3.691, 1.828, 18.159], [0.481, 0.334, 23.498], [5.736, 9.688, 23.919], [2.231, 4.438, 23.921], [0.491, 1.943, 19.748], [2.253, 2.678, 20.322], [7.484, 9.369, 22.1], [5.701, 8.013, 20.254], [7.514, 4.037, 19.533], [5.639, 0.585, 19.417], [5.726, 1.632, 23.87], [4.583, 4.047, 13.519], [2.229, 6.88, 23.859], [0.346, 6.229, 19.796], [5.731, 6.883, 23.861], [3.98, 5.588, 23.49], [5.514, 1.974, 17.511], [3.978, 4.114, 22.101], [9.229, 9.686, 23.922], [9.233, 1.63, 23.87], [3.592, 0.917, 19.84], [9.533, 8.052, 20.275], [7.64, 7.338, 19.75], [2.228, 1.628, 23.872], [1.376, 5.884, 16.949], [5.728, 4.442, 23.916], [5.792, 9.252, 18.28], [3.827, 9.363, 19.018], [1.428, 1.083, 15.086], [2.229, 2.997, 22.396], [0.481, 6.839, 21.906], [3.981, 6.84, 21.906], [2.234, 9.686, 23.917], [7.524, 2.21, 18.306], [9.233, 6.881, 23.863], [0.208, 2.115, 17.719], [8.683, 6.995, 14.875], [0.481, 1.588, 21.914], [9.649, 0.328, 19.746], [2.903, 4.972, 15.943], [9.229, 3.0, 22.395], [3.729, 7.39, 19.572], [3.978, 1.589, 21.914], [5.734, 8.252, 22.387], [8.908, 5.619, 19.936], [3.983, 0.335, 23.497], [3.986, 9.368, 22.103], [9.141, 2.848, 20.275], [7.661, 0.934, 19.884], [0.481, 4.114, 22.104], [6.92, 0.462, 14.516], [0.019, 4.719, 15.831], [0.321, 4.646, 18.355], [10.043, 8.006, 14.492], [9.623, 3.649, 16.979], [5.045, 2.329, 15.55], [0.317, 7.357, 18.167], [8.06, 4.634, 17.462], [7.764, 4.362, 14.133], [5.653, 5.751, 15.341], [9.185, 2.203, 15.76], [6.05, 2.973, 20.323], [3.96, 7.751, 15.009], [4.51, 4.149, 15.334], [4.704, 7.336, 17.691], [10.11, 8.096, 12.555], [0.042, 0.726, 16.086], [2.376, 0.398, 12.745], [1.688, 0.247, 19.758], [9.64, 9.796, 15.045]]}, "structure_after_r2SCAN": {"cell_angstrom": [10.5, 10.5, 29.0], "elements": "O O O Si O Si O Si O O O Si Si O Si O Si O O Si O O O Si Si O O O Si Si O Si O Si O Si O Si O Si O O Si O Si O O O O Si O O O O O O O O O O Si O Si O Si O O O O O Si O O O O O Hf O Hf Hf Hf Hf O O O O Hf O O Hf O O Hf O O Hf O O Hf O O O Hf O O O O Hf O Hf Hf O O O Hf O Hf O Hf O Hf O O Hf O O O O O O O O O O Hf Hf O Hf O Hf O O Hf O Tl O O Nb Nb O O O Tl O O O Tl Nb O O Nb Tl O O", "tags": "00010110010111000001011011011100011010101001101101001010110000110101000111112111221121212222221222112111212122122211121211122221211211212212211211111111111111111111", "positions_angstrom": [[5.747, 2.725, 7.422], [1.735, 3.892, 5.453], [0.318, 4.396, 7.6], [6.273, 3.034, 8.938], [6.294, 5.914, 7.282], [4.873, 3.678, 11.652], [1.455, 3.862, 9.761], [0.259, 4.372, 5.972], [9.318, 0.576, 5.192], [5.746, 5.128, 11.807], [5.131, 6.697, 5.186], [9.912, 8.997, 11.227], [0.689, 5.053, 8.994], [9.25, 3.191, 11.214], [8.843, 1.992, 5.852], [10.344, 5.91, 5.569], [7.461, 5.685, 8.384], [9.013, 8.357, 5.832], [1.593, 8.544, 7.556], [6.747, 8.923, 10.803], [6.5, 4.325, 5.231], [5.762, 8.849, 9.497], [10.342, -0.062, 11.858], [5.953, 2.95, 5.833], [1.624, 8.006, 9.083], [6.517, 7.656, 11.84], [3.918, 0.04, 8.418], [9.856, 5.424, 9.855], [9.64, 4.734, 11.298], [4.31, 8.959, 8.764], [9.634, 3.344, 5.362], [9.035, 6.769, 6.034], [1.346, 0.962, 8.224], [1.612, 3.566, 11.341], [5.839, 2.345, 12.015], [6.416, 5.857, 5.653], [0.438, 8.57, 10.027], [2.049, 9.017, 6.073], [6.862, 1.685, 9.663], [10.226, 0.905, 8.255], [7.096, 6.401, 9.769], [4.352, 7.884, 7.525], [3.193, 3.701, 6.181], [1.578, 6.396, 8.949], [6.908, 6.137, 11.352], [0.735, 9.336, 5.216], [3.071, 8.448, 9.718], [3.194, 3.536, 11.577], [9.304, 1.963, 7.421], [6.826, 1.313, 11.246], [8.743, 6.346, 7.606], [9.842, 10.011, 7.528], [0.626, 4.727, 12.055], [4.4, 3.028, 5.268], [8.376, 8.988, 10.622], [3.531, 5.275, 6.662], [5.132, 3.599, 9.939], [0.915, 2.12, 11.732], [7.236, 1.981, 5.517], [2.794, 10.474, 6.181], [9.833, 9.723, 5.928], [7.792, 6.409, 5.078], [9.817, 1.542, 11.316], [8.274, 1.219, 11.975], [3.943, 6.858, 6.289], [9.772, 1.1, 9.754], [7.516, 4.09, 8.701], [8.353, 5.556, 11.935], [2.828, 7.73, 5.475], [3.059, 2.506, 7.304], [2.815, 0.906, 7.533], [6.23, 10.302, 11.501], [0.59, 9.497, 17.23], [6.412, 5.216, 19.215], [2.457, 5.58, 18.623], [5.409, 3.616, 17.195], [0.526, 5.101, 23.34], [7.596, 9.054, 19.11], [6.251, 5.509, 17.167], [0.442, 8.816, 19.074], [2.277, 7.765, 22.236], [7.524, 5.102, 23.34], [5.91, -0.416, 16.661], [1.932, 7.585, 20.115], [7.526, 6.354, 21.757], [1.06, 6.887, 15.281], [9.275, 7.765, 22.238], [7.326, 7.139, 17.622], [7.523, 3.63, 21.952], [5.772, 2.514, 22.242], [0.524, 8.88, 21.953], [9.273, 3.954, 23.768], [7.526, -0.151, 23.346], [7.523, 1.103, 21.765], [3.729, 1.359, 17.996], [0.525, -0.152, 23.347], [5.779, 9.202, 23.768], [2.275, 3.951, 23.77], [0.536, 1.482, 19.585], [2.296, 2.212, 20.172], [7.528, 8.882, 21.949], [5.74, 7.555, 20.106], [7.564, 3.578, 19.388], [5.676, 0.11, 19.277], [5.77, 1.146, 23.719], [4.543, 3.794, 13.437], [2.273, 6.394, 23.708], [0.386, 5.773, 19.644], [5.775, 6.396, 23.71], [4.024, 5.101, 23.338], [5.549, 1.516, 17.337], [4.021, 3.628, 21.95], [9.273, 9.2, 23.771], [9.276, 1.144, 23.719], [3.635, 0.451, 19.676], [9.576, 7.591, 20.136], [7.682, 6.888, 19.602], [2.272, 1.141, 23.721], [1.37, 5.453, 16.791], [5.772, 3.956, 23.764], [5.828, 8.785, 18.116], [3.858, 8.903, 18.871], [1.41, 0.54, 14.889], [2.273, 2.511, 22.245], [0.524, 6.353, 21.755], [4.025, 6.354, 21.755], [2.277, 9.199, 23.766], [7.553, 1.738, 18.146], [9.277, 6.394, 23.712], [0.244, 1.658, 17.56], [8.71, 6.545, 14.702], [0.524, 1.101, 21.763], [9.687, -0.128, 19.593], [2.95, 4.606, 15.828], [9.273, 2.513, 22.244], [3.761, 6.94, 19.403], [4.022, 1.102, 21.763], [5.778, 7.765, 22.236], [8.949, 5.163, 19.791], [4.027, -0.152, 23.346], [4.029, 8.881, 21.952], [9.183, 2.377, 20.128], [7.691, 0.47, 19.727], [0.525, 3.628, 21.953], [6.98, -0.066, 14.372], [0.059, 4.268, 15.669], [0.342, 4.178, 18.21], [10.04, 7.611, 14.383], [9.665, 3.196, 16.821], [5.08, 1.907, 15.381], [0.319, 6.901, 18.019], [8.093, 4.167, 17.318], [7.788, 3.874, 13.912], [5.735, 5.289, 15.227], [9.227, 1.757, 15.609], [6.101, 2.496, 20.169], [3.946, 7.138, 14.658], [4.544, 3.735, 15.251], [4.752, 6.88, 17.555], [10.113, 7.931, 12.467], [0.056, 0.26, 15.952], [2.401, 0.226, 12.52], [1.728, -0.207, 19.584], [9.537, 9.34, 15.018]]}, "run_times": ["melt and quench of 2 cells with the learned potential PET-MAD, 64 runs (164 atoms): 2,164 to 11,485 s each on 4 vCPUs (AMD EPYC, Intel Xeon).", "r²SCAN relaxation, 126 runs (164 atoms): 118 to 1,470 s each on 16 vCPUs (AMD EPYC, Intel Xeon).", "HSE06 single point, 4 runs (164 atoms): 446 to 1,003 s each on 16 vCPUs (AMD EPYC, Intel Xeon)."]}